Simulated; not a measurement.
{"formula": "Bi2Cu2O2TeSe", "space_group": "P4mm", "property": "piezoelectric response", "method": {"name": "r²SCAN, from the Berry phases and stresses of strained cells, the Born charges and the vibrations at Γ, at 0 K", "program": "dft", "known_error": "In our tests of r²SCAN on three crystals like wurtzite, d₃₃ was 2 to 20% from the measured one, and a soft crystal's coefficients, or those whose electrons' and atoms' parts largely cancel, can be much further off."}, "notes": ["The coefficients are the independent ones of one domain, in Voigt's notation, with x along a and y in the plane of a and b. e is for a held strain, and d for a free crystal. Both change sign in the inverted crystal.", "The remaining notes are on the crystal's structure and ground state.", "r²SCAN puts Cu's and Ag's filled d levels too high, so such a compound's gap is typically 0.6 to 1.1 eV too narrow, and can close.", "With spin–orbit coupling a gap in r²SCAN is usually too narrow, so it needn't be nearer the real one than the gap without."], "caution": "Some of these results are doubtful; see the notes after them.", "values": {"largest_longitudinal_e_C_per_m2": 0.78, "largest_longitudinal_d_pC_per_N": 7.8, "largest_shear_d_pC_per_N": 12.0, "size_of_hydrostatic_d_pC_per_N": 7.7, "largest_longitudinal_g_mV_m_per_N": 21.2, "largest_thickness_coupling_k2_percent": 1.7, "largest_shear_thickness_coupling_k2_percent": 0.2, "largest_clamped_film_e31f_C_per_m2": 0.1, "largest_harvesting_figure_GPa": 0.01, "e_C_per_m2": {"e15": 0.22, "e31": 0.43, "e33": 0.78}, "d_pC_per_N": {"d15": 12.0, "d31": 0.0, "d33": 7.7}, "elastic_constants_GPa": {"C11": 148, "C12": 56.1, "C13": 56.1, "C33": 101, "C44": 18.4, "C66": 39.3}}, "structure": {"cell": {"a": 3.973, "c": 9.343}, "sites": [["Bi", "1a", 0, 0, 0], ["Bi", "1b", 0.5, 0.5, 0.2642], ["Cu", "2c", 0.5, 0, 0.6536], ["O", "2c", 0.5, 0, 0.1286], ["Te", "1a", 0, 0, 0.4628], ["Se", "1b", 0.5, 0.5, 0.8128]], "relaxed_in": "r²SCAN", "starting_structure": "a calculated one from the Open Quantum Materials Database"}, "ground_state": {"method": "r²SCAN", "program": "dft", "energy_above_hull_meV_per_atom": 24, "magnetic_order": "none"}, "notes_on_the_results": {"notes": ["The longitudinal e is largest in size along c, at +0.78 C/m². Of that, +0.14 comes from the electrons with the atoms held, and +0.64 from the atoms' shifts, to which the vibration at 162 cm⁻¹ (57% Se, 20% Bi and 17% Te, by kinetic energy) gives +0.49.", "A plate's most nearly longitudinal thickness vibration has a coupling k² of up to 1.7%, with the plate's normal along c. Along it, the static permittivity with the cell held is 40.5, and the stiffness against stretching is 101 GPa. A shear thickness vibration's k² is up to 0.2%, with the normal along any direction normal to c. Its motion is along (x, y, z) = (0.00, 0.00, 1.00) if the normal lies along x, with an e of 0.22 C/m² in size and a stiffness at zero field of 18.4 GPa. The static permittivity along that normal is 159.", "In a film that its substrate holds in the plane, the transverse coefficient e₃₁,f, which is the charge on its faces for a stretch in the plane, is up to 0.10 C/m² in size, with the film's normal along any direction 58° from c. With that normal, e₃₁,f is −0.10 C/m² for a stretch along (x, y, z) = (−0.53, 0.00, 0.85) if the normal lies between x and z, against −0.04 for one across that. Of the −0.10, +0.07 comes from the electrons with the atoms held, and −0.17 from the atoms' shifts, to which the vibration at 143 cm⁻¹ (43% Cu, 42% Se and 12% Te, by kinetic energy) gives −0.50. The harvesting figure e₃₁,f²/ε is under 0.1 GPa.", "In size, the largest longitudinal d is 7.8 pC/N, along c. The largest voltage coefficient g of a plate with electrodes on its faces, which is d over the free crystal's permittivity, both along its normal, is 21.2 mV m/N, along c. The largest shear coefficient of any cut is 12.0 pC/N in size, with the field along any direction normal to c, and the shear in a plane that contains the field. The hydrostatic coefficient, which is the polarisation that an equal pressure on all sides gives, is 7.7 pC/N in size. For a field along the polar axis, in whichever sense gives the larger result, the least of the three principal strain coefficients is 0.0 pC/N. That is no further from zero than its error of 0.8 pC/N, so its sign isn't settled.", "Spin–orbit coupling closes the gap in r²SCAN, so these values, which leave it out, may be far off.", "The remaining notes are on the crystal's structure and ground state.", "Spin–orbit coupling takes the ground state's density of states at the Fermi level from 0.00 to 0.03 per eV per atom."]}, "run_times": {"this_property": ["r²SCAN DFPT Γ-point phonons, permittivity and Born charges with their ground state (8 atoms, 256 k-points, 2,527-point k-mesh for the density and further k-points of its own for the field's response): 78 s on 16 vCPUs (AMD EPYC).", "r²SCAN DFPT Γ-point phonons with their ground state (8 atoms, 1,024 k-points): 1.7 min on 16 vCPUs (AMD EPYC).", "r²SCAN single point with Berry-phase polarisation, 3 runs (8 atoms, 720 k-points): 23 to 39 s each on 4 vCPUs (AMD EPYC), summing to 98 s.", "r²SCAN single point with Berry-phase polarisation, 2 runs (8 atoms, 720 k-points): 18 to 19 s each on 16 vCPUs (AMD EPYC).", "Together these used 65 vCPU-minutes."]}}